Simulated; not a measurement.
{"formula": "Bi2GaO5", "space_group": "C2/c", "property": "plasma frequency and Fermi velocity", "method": {"name": "r²SCAN", "program": "The DFT code and BoltzTraP2 26.3.1", "known_error": "In our tests on 28 metals, its plasma frequencies missed the measured ones by 13% in the median and were mostly too high, most of all in the magnets Fe and FeSn, at 1.7 and 2.6 times the measured."}, "notes": ["BoltzTraP2 interpolated the bands from 913 irreducible k-points. The sums over the Fermi surface are at 300 K, without spin–orbit coupling. The plasma frequency is Drude's, unscreened. All electrons are taken to have one mean free path λ, which isn't calculated. Correlations that make electrons heavier are left out."], "caution": "The crystal's structure or ground state is in some doubt; see the notes after the results.", "structure": {"cell": {"a": 15.566, "b": 6.98, "c": 10.801, "beta": 122.36}, "sites": [["Bi", "8f", 0.0412, 0.2323, 0.4829], ["Bi", "8f", 0.1418, 0.3858, 0.8462], ["Ga", "8f", 0.1932, 0.1028, 0.3017], ["O", "8f", 0.0082, 0.3653, 0.88], ["O", "8f", 0.0942, 0.0259, 0.1156], ["O", "8f", 0.1335, 0.3068, 0.3359], ["O", "8f", 0.1861, 0.3561, 0.6849], ["O", "8f", 0.2128, 0.0905, 0.9326]], "relaxed_in": "r²SCAN", "starting_structure": "a calculated one from the Alexandria database"}, "values": {"plasma_frequency_eV": 0.87, "rms_fermi_velocity_1e5_m_per_s": 2.38, "resistivity_times_mean_free_path_1e-16_ohm_m2": 160, "lowest_plasma_frequency_eV": 0.46, "highest_plasma_frequency_eV": 1.32, "resistivity_times_mean_free_path_along_best_axis_1e-16_ohm_m2": 74.2, "resistivity_times_mean_free_path_along_worst_axis_1e-16_ohm_m2": 560}, "ground_state": {"method": "r²SCAN", "program": "dft", "energy_above_hull_meV_per_atom": 87, "magnetic_order": "none"}, "notes_on_the_results": {"notes": ["The plasma frequency is 1.32 eV at 12° from the normal to the bc plane, 0.58 along b and 0.46 at 12° from c, with a root mean square of 0.87. On their own k-mesh, these sums have 0.080 states per eV and atom at the Fermi level.", "The resistivity times λ is 74.2 × 10⁻¹⁶ Ω m² at 12° from the normal to the bc plane, 286 along b and 560 at 12° from c, with a harmonic mean of 160.", "The remaining notes are on the crystal's structure and ground state.", "The ground state's Fermi level lies about 0.7 eV below a gap of about 2.3 eV, with 4 holes between them for every 32 atoms.", "By the formula's charges, its Bi has a partly filled s shell, so in the real crystal those ions may split into two valences and open a gap. In our tests BaBiO₃, SrBiO₃ and BiO₂ were metals with one Bi site, but had gaps in lower forms with two."]}, "run_times": {"this_property": ["r²SCAN single point with band energies, 8 runs (32 atoms, 108 k-points): from 25 s (bands at 55 k-points) to 82 s (bands at 457 k-points) on 16 vCPUs (AMD EPYC), summing to 8.3 min.", "BoltzTraP2, band interpolation and Boltzmann transport, 4 runs (32 atoms, 4 bands): from 2 s (55 irreducible k-points) to 5 s (913 irreducible k-points) on 4 vCPUs (AMD EPYC), summing to 12 s.", "Together these used 2.2 vCPU-hours."]}}